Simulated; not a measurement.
{"formula": "BaSrBiMgO6", "space_group": "F-43m", "property": "electric field gradients and quadrupole couplings", "method": {"name": "r²SCAN", "program": "dft", "known_error": "In our tests on 74 crystals, none a known magnet or with a U, 83 quadrupole couplings lay typically 10% from the measured ones, but small ones can be far off, and in four salts with nearly degenerate d orbitals Fe's Mössbauer splittings were mostly 1.6 to 3 times too large."}, "notes": ["The gradients are for atoms at rest. Vzz is the tensor's principal value of largest size. A coupling is the size of eQVzz/h, for the isotope's tabulated quadrupole moment Q (Stone, IAEA, INDC(NDS)-0833, 2021).", "Spin–orbit coupling is left out, which can move the gradients at and beside Bi. In our tests it moved some heavy elements' by next to nothing, and Bi's in Bi₂Se₃ by over half.", "The gradients are those of the magnetic state, whose order, uneven filling of the orbitals or slight distortion can give a site a gradient or an asymmetry that the structure's symmetry forbids. Where it makes a site's atoms differ, the largest is given. An NQR line leaves out the hyperfine field of that order, which would split it.", "The remaining notes are on the crystal's structure and ground state.", "r²SCAN can give a metal moments that are too large, or that the real one lacks, and can choose the wrong order."], "caution": "The crystal's structure or ground state is in some doubt; see the notes after the results.", "values": {"sites": {"Ba": {"Vzz_1e21_V_per_m2": 0.0}, "Sr": {"Vzz_1e21_V_per_m2": 0.0}, "Bi": {"Vzz_1e21_V_per_m2": 0.0}, "Mg": {"Vzz_1e21_V_per_m2": 0.0}, "O": {"Vzz_1e21_V_per_m2": 6.33, "asymmetry": 0.34, "Vzz_axis": "along ⟨100⟩ (along its bonds to Bi and Mg)", "isotope": "17O", "quadrupole_coupling_size_MHz": 3.92, "highest_NQR_line_MHz": 1.15}}}, "structure": {"cell": {"a": 8.257}, "sites": [["Ba", "4a", 0, 0, 0], ["Sr", "4b", 0.5, 0.5, 0.5], ["Bi", "4c", 0.25, 0.25, 0.25], ["Mg", "4d", 0.75, 0.75, 0.75], ["O", "24g", 0.5012, 0.25, 0.25]], "relaxed_in": "r²SCAN", "starting_structure": "a calculated one from the Alexandria database"}, "ground_state": {"method": "r²SCAN", "program": "dft", "energy_above_hull_meV_per_atom": 94, "magnetic_order": "ferromagnetic"}, "notes_on_the_results": {"notes": ["By Löwdin's projections, O's p orbital along the axis of Vzz holds 1.58 electrons, and the two across it 1.73 each on average. These counts move charge from anions to cations, so they compare only between sites with like neighbours, and to about 0.03 electron. In our tests an imbalance of under 0.2 electron followed the gradient poorly.", "The remaining notes are on the crystal's structure and ground state.", "The crystal's carriers and moments are those of holes in its anions' p bands. A functional without exact exchange spreads such holes too far, and so can a hybrid on the same symmetric structure. A real crystal would probably trap them, on single anions or in bonds between two, and not be a magnetic metal."]}, "run_times": {"this_property": ["r²SCAN single point with electric field gradients, 2 runs (10 atoms, spin-polarised): 12 s (11×11×11 k-mesh) and 49 s (14×14×14 k-mesh) on 16 vCPUs.", "r²SCAN single point (10 atoms, 9×9×9 k-mesh, spin-polarised): 61 s on 4 vCPUs (Intel Xeon).", "Together these used 20 vCPU-minutes."]}}